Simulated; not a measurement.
{"formula": "AgCuIn2Sn2S8", "space_group": "Imm2", "property": "electronic permittivity and Born charges", "method": {"name": "HSE06 perturbation theory, with the ions held, on the structure from r²SCAN", "program": "dft", "known_error": "In our tests of HSE06 on 19 crystals without moments, the electronic permittivity was typically 2% from the measured one, and at worst 35% too low."}, "notes": ["The indices and the reflectance, at normal incidence, hold well below the gap and above the vibrations, and the polarisability is by Clausius and Mossotti's relation. A single permittivity is a mean over directions, and the single index and the reflectance follow from the mean electronic permittivity. The principal indices are listed lowest first, and the birefringence is their spread.", "Tensors have x along a and y in the plane of a and b, and a Born tensor is that of the atom at its site's listed position, with a row for each direction of the field. An element's sites are numbered in the structure's order.", "The structure's stability wasn't tested in HSE06.", "The values leave out spin–orbit coupling.", "The remaining notes are on the crystal's structure and ground state.", "r²SCAN puts Cu's and Ag's filled d levels too high, so such a compound's gap is typically 0.6 to 1.1 eV too narrow, and can close."], "caution": "Some of these results are doubtful; see the notes after them.", "values": {"electronic_permittivity": 7.11, "refractive_index": 2.67, "principal_refractive_indices": [2.641, 2.675, 2.685], "birefringence": 0.044, "reflectance_below_the_gap": 0.207, "electronic_polarisability_Å3_per_formula_unit": 48.7, "electronic_permittivity_tensor": [[7.21, 0, 0], [0, 6.97, 0], [0, 0, 7.16]], "born_charges_e": [{"site": "Ag", "mean": 0.88, "tensor": [[0.81, 0, 0], [0, 0.96, 0], [0, 0, 0.88]]}, {"site": "Cu", "mean": 0.88, "tensor": [[0.78, 0, 0], [0, 0.99, 0], [0, 0, 0.87]]}, {"site": "In", "mean": 3.42, "tensor": [[3.01, 0, 0], [0, 3.81, 0.99], [0, 1.14, 3.43]]}, {"site": "Sn", "mean": 4.08, "tensor": [[5.12, 0, -0.77], [0, 3.19, 0], [-0.67, 0, 3.94]]}, {"site": "S1", "mean": -2.04, "tensor": [[-2.04, 0, 0.03], [0, -1.93, 0], [0.16, 0, -2.16]]}, {"site": "S2", "mean": -2.02, "tensor": [[-1.93, 0, 0.16], [0, -1.98, 0], [0.25, 0, -2.13]]}, {"site": "S3", "mean": -2.19, "tensor": [[-2.46, 0, 0], [0, -2.11, -0.11], [0, 0.01, -2.0]]}, {"site": "S4", "mean": -2.13, "tensor": [[-2.49, 0, 0], [0, -1.95, -0.23], [0, -0.14, -1.95]]}]}, "structure": {"cell": {"a": 7.56, "b": 7.547, "c": 10.67}, "sites": [["Ag", "2a", 0, 0, 0], ["Cu", "2b", 0, 0.5, 0.2332], ["In", "4d", 0, 0.2488, 0.6172], ["Sn", "4c", 0.25, 0, 0.3679], ["S", "4c", 0.2437, 0, 0.6101], ["S", "4c", 0.267, 0, 0.1305], ["S", "4d", 0, 0.2427, 0.3669], ["S", "4d", 0, 0.2672, 0.8636]], "relaxed_in": "r²SCAN", "starting_structure": "a calculated one from the Materials Project"}, "ground_state": {"method": "r²SCAN", "program": "dft", "energy_above_hull_meV_per_atom": 9, "magnetic_order": "none"}, "notes_on_the_results": {"notes": ["The DFT code puts the error of ε∞ from its k-points at 0.13, or 1.8% of its mean, which is within the 5% that we allow.", "Where the gap without exact exchange is narrow or closed, as it is here, HSE06's electronic permittivity can be far off."]}, "run_times": {"this_property": ["HSE06 single point (14 atoms, 3×3×3 k-mesh): 24 s on 16 vCPUs (Intel Xeon).", "HSE06 DFPT permittivity and Born charges with their ground state (14 atoms, 3×3×3 k-mesh, 6×6×6 k-mesh for the field's response in a reduced basis, 2×2×2 k-mesh for the exact exchange in that response): 21 min on 32 vCPUs (AMD EPYC).", "Together these used 11 vCPU-hours."]}}